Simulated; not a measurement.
{"film": "amorphous Zr₂Al₂O₇", "guest": "Ti", "method": "Plane-wave PAW DFT in our DFT code, at Γ, in fixed periodic cells with one added atom of the guest. Many starts were proposed by a learned potential, and r²SCAN found every structure here, with a cutoff of 330 eV, coarse grids and a held total spin. Energies are single points at those structures, with a free spin and the program's search for lower electronic states, in r²SCAN, r²SCAN+rVV10 and PBEsol at 570 eV, and in HSE06 and DD-PBE0 at 510 eV. (The cutoffs are smooth, and the program's warnings quote their upper ends, 10% higher.) Another method may prefer another site, spin or path than r²SCAN's. DD-PBE0 is PBE0 with 1/ε∞ of exact exchange, here 0.26. A full shell with a wide gap was tested for a magnetic state only in r²SCAN. There is no spin–orbit coupling, and no thermal or zero-point term. A cell's highest filled and lowest empty Kohn–Sham levels are given where they lie at the guest, shifted for its images, which can put them outside the gap.", "cells": "The film is modelled by 6 periodic cells, with no surface, which were chosen from 8 for a low energy and a wide gap. First the learned potential PET-MAD-S 1.6 quenched them from the melt at a median rate of about 60 K/ps, with springs to keep hot anions from pairing. r²SCAN, in an earlier build of our DFT code, then aged each by keeping whichever of over 100 local disturbances lowered it, and r²SCAN+rVV10 relaxed it to zero stress. This record uses 2 of them.", "check_against_measurements": "We found no measured energy of solution or charge level to check these against. Ten ions' bonds in silica, two silicate glasses and As₂Se₃ were a mean of 3.7% from those in X-ray absorption, and mostly too long, which missed our mark of 3%. The measured ions have compensating charges nearby, which these lack, and six are in a glass of another composition.", "known_errors": "Cells scatter by a median 0.14 eV, and in 10 trials another seed's first search moved the stablest energy by a mean of 0.15 eV (each about 6% of a typical one), and at worst by 0.65 eV. In cells four times as large, 9 energies at charge +1 moved by a mean of 0.02 eV (about 1%), 16 at +2 by 0.10 eV (2%), and 10 at higher charges by 0.25 eV (5%), and at worst by 0.53 eV. About a tenth of charged sites have a potential that is centred away from the guest, and can be further off. VASP's r²SCAN, at the same structures, differed from 21 energies of solution by a mean of 0.04 eV (1.5%). A search twice as hard found a site over 0.1 eV lower for 16 of 81 charges, and ended that much higher for 3. Real films have rarer and deeper sites, and other defects, than a few small cells do, and their density may differ.", "film_alone": {"atoms_in_a_cell": {"Al": 20, "O": 70, "Zr": 20}, "density_g_per_cm3": 4.74, "r²SCAN_permittivity_at_Γ_as_a_median_of_three_cells": {"static": 15.85, "optical": 3.91}, "gap_at_Γ_eV": {"r²SCAN": 4.27, "r²SCAN+rVV10": 4.26, "PBEsol": 3.74, "HSE06": 5.4, "DD-PBE0": 6.26}}, "definitions": "An energy of solution is that of moving one atom from its own crystal (hcp Ti, relaxed in each semilocal method on a dense mesh), or from the vacuum, to the lowest site found in a cell. Any electrons go to or from the middle of that method's gap. A real contact sets another Fermi level, and each eV higher adds the charge × 1 eV, so a negative energy needn't mean that the metal dissolves. A charge is the whole cell's, and needn't be the guest's oxidation state. Its images are corrected by Kumagai and Oba's scheme. Charges from 0 to +4 were tried. A learned potential relaxed over 100 starts in a cell, in its voids and its bonds, and at each charge r²SCAN relaxed the lowest few and some others. In cell 1 r²SCAN also started from low sites found there for Ir, W and In. In cell 2 r²SCAN also started from low sites found there for Fe, Sn and Al. The guest replaces no atom, so a slow reaction with the film could end lower. A charge has values only if r²SCAN leaves no loose electron, hole or spin in the film in at least half of the cells, though the film's own bonds may take up or give a pair of electrons. A level under 0 or over the gap lies in a band. Two of the film's atoms count as bonded up to 0.33 Å over their covalent radii's sum, unless both are Si, Ge, B or P and they share two or more N, O or C neighbours. A bond is listed as broken or made only if their distance also changes by over 0.5 Å, and a metal's contacts with metals, Si or Ge aren't listed.", "stablest_charge_at_mid-gap": {"r²SCAN": "+4", "r²SCAN+rVV10": "+4", "PBEsol": "+4", "HSE06": "+4", "DD-PBE0": "+4"}, "its_mean_energy_of_solution_eV": {"from_its_crystal": {"r²SCAN+rVV10": -3.48, "PBEsol": -3.24}, "from_the_free_atom": {"r²SCAN": -7.99, "r²SCAN+rVV10": -8.36, "PBEsol": -9.06, "HSE06": -8.46, "DD-PBE0": -8.51}}, "references'_moments_μB": {"the_free_atom": {"r²SCAN": 4.0, "r²SCAN+rVV10": 4.0, "PBEsol": 4.0, "HSE06": 2.0, "DD-PBE0": 2.0}}, "mean_charge_levels_over_the_valence_edge_eV": {"r²SCAN": {"+4/+3": 2.3, "+3/+1": 3.2}, "r²SCAN+rVV10": {"+4/+3": 2.28, "+3/+1": 3.17}, "PBEsol": {"+4/+3": 2.41, "+3/+1": 2.76}, "HSE06": {"+4/+3": 2.81, "+3/+1": 4.17}, "DD-PBE0": {"+4/+3": 3.21, "+3/+1": 4.64}}, "methods_agree_on": {"the_stablest_charge": true, "the_sign_from_its_crystal": true, "the_sign_from_the_free_atom": true}, "by_charge": {"+1": {"mean_from_its_crystal_eV": {"r²SCAN": -1.05, "r²SCAN+rVV10": -1.23, "PBEsol": -0.92}, "mean_from_the_free_atom_eV": {"r²SCAN": -5.69, "r²SCAN+rVV10": -6.11, "PBEsol": -6.75, "HSE06": -5.4, "DD-PBE0": -5.41}, "r²SCAN_lowest_sites": {"cell 1": {"from_its_crystal_eV": -0.6, "charge_correction_in_that_eV": 0.11, "film's_bonds_changed": {"broken": {"Zr–O": 3}, "made": {"Al–O": 1, "Zr–O": 2}}, "neighbours_Å": "O 1.92, O 2.06, O 2.12, O 2.13, O 2.15, O 2.21, Zr 2.65", "guest's_Bader_charge_e": 1.66, "cell's_moment_μB": 1.0, "guest's_Hirshfeld_moment_μB": 0.42, "highest_filled_level": {"over_the_film's_valence_edge_eV": 2.8, "share_on_the_guest": 0.38}, "atoms_within_3.6_Å_of_the_guest_xyz": "O 1.06 -1.59 0.14; O -0.16 1.17 -1.70; O -0.93 -1.27 -1.41; O -0.35 -0.22 2.09; O 0.87 1.88 0.58; O -1.70 1.37 0.35; Zr 2.02 1.22 -1.21; Al -1.41 0.10 -2.64; Zr 1.09 -1.87 -2.06; Al -3.06 0.06 0.19; Zr -0.61 2.99 -0.87; Al 1.00 -0.91 3.01; Zr -1.52 1.68 2.41; O 3.33 -0.29 -0.31; O -2.88 -1.78 0.37; Zr -1.81 -1.87 2.21; O 2.22 0.40 2.67; O -2.87 -0.02 2.08; O -3.16 0.17 -1.66; O 0.08 -0.54 -3.54"}, "cell 2": {"from_its_crystal_eV": -1.5, "charge_correction_in_that_eV": 0.08, "film's_bonds_changed": {"broken": {"Al–O": 3, "Zr–O": 11}, "made": {"Al–O": 3, "Zr–O": 8}}, "neighbours_Å": "O 2.02, O 2.07, O 2.11, O 2.13, O 2.16, O 2.23, O 2.25", "guest's_Bader_charge_e": 2.03, "cell's_moment_μB": 1.0, "guest's_Hirshfeld_moment_μB": 0.8, "lowest_empty_level": {"over_the_film's_valence_edge_eV": 3.68, "share_on_the_guest": 0.69}, "atoms_within_3.6_Å_of_the_guest_xyz": "O 1.18 0.83 -1.41; O -0.31 -1.62 1.25; O -1.37 0.02 -1.61; O 1.36 0.33 1.61; O -1.95 0.29 0.88; O 1.73 -1.36 -0.41; O -0.71 2.13 -0.12; Al -2.31 1.33 -0.75; Zr -1.24 2.03 1.99; Zr 0.83 -3.10 0.40; Zr 2.09 -0.73 -2.38; Zr 0.58 -1.13 3.11; Al -1.08 -0.66 -3.18; O 0.39 -1.69 -3.04; O -0.77 -3.35 -0.80; Zr 3.32 -0.81 0.91"}}}, "+2": {"mean_from_its_crystal_eV": {"r²SCAN": -1.97, "r²SCAN+rVV10": -2.15, "PBEsol": -1.63}, "mean_from_the_free_atom_eV": {"r²SCAN": -6.61, "r²SCAN+rVV10": -7.02, "PBEsol": -7.46, "HSE06": -6.64, "DD-PBE0": -6.68}, "r²SCAN_lowest_sites": {"cell 1": {"from_its_crystal_eV": -1.57, "charge_correction_in_that_eV": 0.41, "film's_bonds_changed": {"broken": {"Zr–O": 3}, "made": {"Al–O": 1, "Zr–O": 3}}, "neighbours_Å": "O 1.98, O 2.00, O 2.04, O 2.08, O 2.21, O 2.26", "guest's_Bader_charge_e": 1.62, "cell's_moment_μB": 2.0, "guest's_Hirshfeld_moment_μB": 1.21, "highest_filled_level": {"over_the_film's_valence_edge_eV": 2.47, "share_on_the_guest": 0.67}, "atoms_within_3.6_Å_of_the_guest_xyz": "O 1.64 -0.98 -0.51; O -0.04 -0.13 2.00; O 0.18 1.00 -1.76; O -1.39 1.54 0.23; O -0.63 -1.38 -1.60; O 1.27 1.82 0.41; Al -2.76 0.04 0.02; Zr 2.39 1.10 -1.20; Al -1.08 0.06 -2.79; Zr -1.49 -1.83 2.00; Zr -1.22 1.81 2.29; O -2.54 0.03 1.88; Zr -0.22 2.96 -1.12; Al 1.33 -0.81 2.87; O -2.82 0.16 -1.82; O -2.79 -1.87 0.24; Zr 1.34 -1.96 -2.39"}, "cell 2": {"from_its_crystal_eV": -2.36, "charge_correction_in_that_eV": 0.27, "film's_bonds_changed": {"broken": {"Al–O": 3, "Zr–O": 11}, "made": {"Al–O": 3, "Zr–O": 8}}, "neighbours_Å": "O 2.03, O 2.08, O 2.11, O 2.14, O 2.18, O 2.24, O 2.24", "guest's_Bader_charge_e": 2.04, "cell's_moment_μB": 2.0, "guest's_Hirshfeld_moment_μB": 0.8, "highest_filled_level": {"over_the_film's_valence_edge_eV": 2.17, "share_on_the_guest": 0.61}, "atoms_within_3.6_Å_of_the_guest_xyz": "O 1.18 0.83 -1.43; O -0.30 -1.62 1.26; O -1.39 0.02 -1.59; O 1.37 0.33 1.61; O -1.96 0.28 0.91; O 1.73 -1.35 -0.41; O -0.70 2.12 -0.10; Al -2.32 1.34 -0.72; Zr -1.22 2.03 2.00; Zr 0.84 -3.10 0.40; Zr 2.08 -0.73 -2.39; Zr 0.60 -1.12 3.11; Al -1.08 -0.65 -3.16; O 0.40 -1.68 -3.04; O -0.75 -3.33 -0.81; Zr 3.31 -0.81 0.89"}}}, "+3": {"mean_from_its_crystal_eV": {"r²SCAN": -3.18, "r²SCAN+rVV10": -3.32, "PBEsol": -2.7}, "mean_from_the_free_atom_eV": {"r²SCAN": -7.83, "r²SCAN+rVV10": -8.2, "PBEsol": -8.52, "HSE06": -8.35, "DD-PBE0": -8.43}, "r²SCAN_lowest_sites": {"cell 1": {"from_its_crystal_eV": -2.68, "charge_correction_in_that_eV": 0.79, "film's_bonds_changed": {"broken": {"Al–O": 10, "Zr–O": 11}, "made": {"Al–O": 12, "Zr–O": 6}}, "neighbours_Å": "O 1.94, O 1.99, O 2.09, O 2.10, O 2.11, O 2.19", "guest's_Bader_charge_e": 2.06, "cell's_moment_μB": 1.0, "guest's_Hirshfeld_moment_μB": 0.86, "highest_filled_level": {"over_the_film's_valence_edge_eV": 2.38, "share_on_the_guest": 0.8}, "lowest_empty_level": {"over_the_film's_valence_edge_eV": 3.39, "share_on_the_guest": 0.67}, "atoms_within_3.6_Å_of_the_guest_xyz": "O 0.97 -1.19 1.17; O -0.76 1.24 -1.36; O 1.94 0.58 -0.51; O -2.08 -0.18 0.29; O -0.13 -1.27 -1.68; O 0.53 1.60 1.39; Al 2.63 -0.67 0.62; Al -2.52 0.66 -1.35; Al 0.37 1.24 3.17; O 1.70 0.63 -2.95; Al 0.32 -3.02 -1.71; Zr -0.32 -0.38 -3.45; Zr 2.43 2.45 0.56; Zr 0.44 2.51 -2.43; O -0.96 0.17 3.44"}, "cell 2": {"from_its_crystal_eV": -3.69, "charge_correction_in_that_eV": 0.61, "film's_bonds_changed": {"broken": {"Al–O": 4, "Zr–O": 9}, "made": {"Al–O": 4, "Zr–O": 8}}, "neighbours_Å": "O 1.90, O 1.98, O 2.09, O 2.13, O 2.15, O 2.15", "guest's_Bader_charge_e": 2.04, "cell's_moment_μB": 1.0, "guest's_Hirshfeld_moment_μB": 0.81, "highest_filled_level": {"over_the_film's_valence_edge_eV": 2.28, "share_on_the_guest": 0.74}, "lowest_empty_level": {"over_the_film's_valence_edge_eV": 3.55, "share_on_the_guest": 0.39}, "atoms_within_3.6_Å_of_the_guest_xyz": "O 0.99 1.07 -1.21; O -1.38 1.32 0.52; O -0.63 -1.56 1.24; O 1.73 -1.21 -0.27; O -1.48 -0.08 -1.56; O 1.16 0.24 1.80; Al -2.54 1.10 -0.79; Zr 0.71 -2.89 0.49; Zr 2.76 0.11 -1.83; Zr 0.28 -1.20 3.20; Al -1.27 -0.70 -3.16; Zr 3.16 -0.74 1.24; Al 1.36 2.69 -1.82; Zr -1.73 1.96 2.36; O 3.27 1.26 0.62"}}}, "+4": {"mean_from_its_crystal_eV": {"r²SCAN+rVV10": -3.48, "PBEsol": -3.24}, "mean_from_the_free_atom_eV": {"r²SCAN": -7.99, "r²SCAN+rVV10": -8.36, "PBEsol": -9.06, "HSE06": -8.46, "DD-PBE0": -8.51}, "r²SCAN_lowest_sites": {"cell 1": {"from_its_crystal_eV": -2.82, "charge_correction_in_that_eV": 1.44, "film's_bonds_changed": {"broken": {"Al–O": 10, "Zr–O": 12}, "made": {"Al–O": 11, "Zr–O": 6}}, "neighbours_Å": "O 1.89, O 1.93, O 1.94, O 1.97, O 2.01, O 2.20", "guest's_Bader_charge_e": 2.39, "cell's_moment_μB": 0, "lowest_empty_level": {"over_the_film's_valence_edge_eV": 2.26, "share_on_the_guest": 0.77}, "atoms_within_3.6_Å_of_the_guest_xyz": "O 0.91 -1.16 1.18; O -1.89 -0.15 0.33; O -0.03 -1.19 -1.53; O -0.70 1.29 -1.31; O 1.86 0.63 -0.42; O 0.46 1.61 1.44; Al 2.62 -0.62 0.67; Al -2.48 0.76 -1.32; Zr -0.29 -0.35 -3.39; Al 0.34 -3.00 -1.62; O 1.73 0.67 -2.88; Al 0.35 1.30 3.25; Zr 2.40 2.50 0.63; Zr 0.50 2.56 -2.43; O -1.04 -3.38 -0.52"}, "cell 2": {"charge_correction_in_that_eV": 1.17, "film's_bonds_changed": {"broken": {"Al–O": 2, "Zr–O": 7}, "made": {"Al–O": 6, "Zr–O": 6}}, "neighbours_Å": "O 1.84, O 1.87, O 1.88, O 2.00, O 2.24, O 2.25", "guest's_Bader_charge_e": 2.32, "cell's_moment_μB": 0, "lowest_empty_level": {"over_the_film's_valence_edge_eV": 2.57, "share_on_the_guest": 0.73}, "atoms_within_3.6_Å_of_the_guest_xyz": "O 0.02 0.52 1.77; O 0.90 0.97 -1.32; O -1.14 -0.54 -1.39; O 1.82 -0.81 0.06; O -0.52 -2.14 0.37; O -1.46 1.69 -0.28; Al 2.63 0.66 -0.80; Al -1.85 -2.17 -0.88; Zr -0.33 0.49 -3.04; O 2.68 1.41 1.00; Zr -3.01 0.58 -1.09; Zr 1.96 0.43 2.57; O -3.06 -1.17 0.03; Zr 1.64 -2.86 0.34; O 0.92 -2.38 2.28; Al -0.81 2.00 2.70; Al -0.84 -2.66 2.20"}}}}, "charges_with_no_value": {"0": "In r²SCAN much of the spin lies in the film, away from the guest, in most or all of the cells."}, "doubts": ["Some of these results are doubtful; see the notes after them."], "notes_on_the_results": {"doubts": ["At charge +1 in cell 2, in r²SCAN, r²SCAN+rVV10, PBEsol, HSE06 and DD-PBE0, an electron lies in the film, away from the guest.", "At charge +2 in cell 2, in r²SCAN, r²SCAN+rVV10, PBEsol and HSE06, an electron lies in the film, away from the guest.", "At charge +2 in cell 2, in DD-PBE0, much of the spin lies in the film, away from the guest.", "At charge +2 in cell 2, the state in PBEsol has a moment of about 0 μB, but the structure was found with 2."]}, "run_times": ["the guest's starting places, by geometry alone, 2 runs: 5 to 7 s each on 4 vCPUs (AMD EPYC 9755).", "relaxations with a learned potential, and not DFT, 20 runs (111 atoms): 4 to 23 s each on one shared H100.", "relaxations at each charge, in r²SCAN at the searches' cutoff, in our DFT code, 2 runs (111 atoms): 94 to 151 s each on one H100.", "relaxations at each charge, in r²SCAN at the searches' cutoff, in our DFT code, 11 runs (111 atoms): 179 to 2,562 s each on 4 vCPUs (AMD EPYC 9755).", "relaxations of the film with the guest taken out, in r²SCAN at the searches' cutoff, in our DFT code, 8 runs (110 atoms): 168 to 615 s each on 4 vCPUs (AMD EPYC 9755).", "single points in r²SCAN, with the search for lower states, in our DFT code, 8 runs (110 atoms): 62 to 286 s each on 8 vCPUs (AMD EPYC 9755).", "single points in r²SCAN, then r²SCAN+rVV10, then PBEsol, with the search for lower states, in our DFT code, 10 runs (110 to 111 atoms): 90 to 472 s each on 8 vCPUs (AMD EPYC, AMD EPYC 9755).", "single points in HSE06, then DD-PBE0, with the search for lower states, in our DFT code, 2 runs (110 atoms): 14 to 20 s each on one H200.", "single points in HSE06, then DD-PBE0, with the search for lower states, in our DFT code, 8 runs (111 atoms): 17 to 44 s each on one H100.", "the free atom in r²SCAN, in our DFT code (1 atoms): 245 s on 8 vCPUs (AMD EPYC).", "the free atom in r²SCAN+rVV10, in our DFT code (1 atoms): 95 s on 8 vCPUs (AMD EPYC).", "the free atom in PBEsol, in our DFT code (1 atoms): 60 s on 8 vCPUs (AMD EPYC).", "the free atom in HSE06, in our DFT code (1 atoms): 80 s on 8 vCPUs (AMD EPYC).", "the free atom in DD-PBE0, in our DFT code (1 atoms): 159 s on 8 vCPUs (AMD EPYC 9755).", "the guest's own crystal, relaxed in r²SCAN, in our DFT code (2 atoms): 14 s on 8 vCPUs (AMD EPYC).", "the guest's own crystal, relaxed in r²SCAN+rVV10, in our DFT code (2 atoms): 18 s on 8 vCPUs (AMD EPYC).", "the guest's own crystal, relaxed in PBEsol, in our DFT code (2 atoms): 10 s on 8 vCPUs (AMD EPYC)."]}